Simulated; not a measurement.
{"formula": "Tl3CuNb2Se12", "space_group": "P2_1/c", "property": "relaxed structure and ground state", "method": {"name": "r²SCAN", "program": "VASP 6.6.1", "in_general": "The crystal is relaxed with density functional theory in VASP, a plane-wave PAW code, using r²SCAN, a meta-GGA functional, with spin. DFT starts from a learned potential's guess (PET-MAD or PET-OMat) where that lies near the starting structure, and from the starting structure too where the guess goes far. A few collinear magnetic orders are tried wherever a moment survives, and the relaxation keeps the starting symmetry unless such an order lowers it. All this is at 0 K, for perfectly ordered crystals, without zero-point energy, spin–orbit coupling, a Hubbard U or long-range dispersion forces. VASP gives the energies, forces and stresses, and our own optimiser moves the atoms and the cell, with the stress corrected for the finite cutoff.", "caveats": ["Spin–orbit coupling, which is left out, may narrow this gap. In our tests on 202 insulators with thallium, pooled over methods from PBE and r²SCAN to hybrids and G₀W₀, it took 0.15 eV off the gap in the median, and up to 1.0."]}, "structure": {"cell": {"a": 9.738, "b": 13.574, "c": 17.126, "beta": 118.13}, "sites": [["Tl", "4e", 0.1053, 0.0929, 0.2355], ["Tl", "4e", 0.2404, 0.5812, 1.0001], ["Tl", "4e", 0.3324, 0.1207, 0.8567], ["Cu", "4e", 0.1096, 0.1913, 0.429], ["Nb", "4e", 0.2131, 0.727, 0.22], ["Nb", "4e", 0.4107, 0.2234, 0.5844], ["Se", "4e", 0.0027, 0.6407, 0.6306], ["Se", "4e", 0.0088, 0.1127, 0.0165], ["Se", "4e", 0.0645, 0.7063, 0.799], ["Se", "4e", 0.0803, 0.5706, 0.156], ["Se", "4e", 0.1339, 0.2321, 0.5738], ["Se", "4e", 0.3295, 0.721, 0.6195], ["Se", "4e", 0.349, 0.6632, 0.3922], ["Se", "4e", 0.3645, 0.603, 0.8236], ["Se", "4e", 0.3588, 0.1615, 0.4386], ["Se", "4e", 0.4006, 0.088, 0.0653], ["Se", "4e", 0.3906, 0.0695, 0.669], ["Se", "4e", 0.4895, 0.6802, 0.2448]], "relaxed_in": "r²SCAN", "starting_structure": "a measured one from the Crystallography Open Database", "before_relaxation": {"space_group": "P2_1/c", "cell": {"a": 9.575, "b": 13.172, "c": 16.83, "beta": 117.73}, "sites": [["Tl", "4e", 0.1076, 0.0904, 0.2336], ["Tl", "4e", 0.2391, 0.5797, 0.9969], ["Tl", "4e", 0.3253, 0.1179, 0.85], ["Cu", "4e", 0.1068, 0.1846, 0.4272], ["Nb", "4e", 0.2169, 0.7251, 0.2229], ["Nb", "4e", 0.4102, 0.222, 0.5837], ["Se", "4e", 0.0029, 0.6411, 0.6298], ["Se", "4e", 0.0041, 0.1147, 0.0177], ["Se", "4e", 0.0619, 0.7072, 0.8011], ["Se", "4e", 0.0881, 0.562, 0.1612], ["Se", "4e", 0.1307, 0.2258, 0.575], ["Se", "4e", 0.3333, 0.7203, 0.6204], ["Se", "4e", 0.3531, 0.6585, 0.3968], ["Se", "4e", 0.3597, 0.6012, 0.8231], ["Se", "4e", 0.3629, 0.1553, 0.4382], ["Se", "4e", 0.3916, 0.0844, 0.0617], ["Se", "4e", 0.3942, 0.0644, 0.6711], ["Se", "4e", 0.4973, 0.6792, 0.247]]}}, "values": {"volume_Å3_per_atom": 27.73, "density_g_per_cm3": 6.02, "formation_energy_eV_per_atom": -0.544, "cohesive_energy_eV_per_atom": 3.51, "band_gap_eV": 1.22, "least_direct_gap_eV": 1.22, "magnetic_order": "none"}, "measured": ["Measured at 175 K: a = 9.575 Å, b = 13.172 Å, c = 16.830 Å and β = 117.73° (McGuire et al., Chemistry of Materials, 2005; COD 4000525). The relaxed volume is 6.3% larger. In the measured cell, the relaxed fractional coordinates put every atom within 0.15 Å of its measured place."], "notes_on_the_results": {"notes": ["Relaxed Tl₃CuNb₂Se₁₂: space group P2_1/c, 72 atoms in the primitive cell, 27.73 Å³ per atom, 6.02 g/cm³", "Neighbours: Tl1 has 6 Se at 3.10 to 3.55 Å and 1 Cu at 3.55 Å [1 more Se at 3.76 Å]. Tl2 has 9 Se at 3.24 to 3.84 Å [1 more Se at 3.96 Å]. Tl3 has 7 Se at 3.23 to 3.70 Å [2 more Se at 3.89 to 3.98 Å]. Cu has 4 Se at 2.38 to 2.53 Å and 2 Nb at 2.92 and 3.01 Å [CuSe₄ tetrahedron, angles 91 to 117°]. Nb1 and Nb2 have 7 Se at 2.45 to 2.92 Å and 1 Cu at 2.92 to 3.01 Å [distorted NbSe₇ pentagonal bipyramid]. Se1 has 2 Se at 2.50 and 2.80 Å, 1 Cu at 2.53 Å, 1 Nb at 2.61 Å and 2 Tl at 3.38 and 3.55 Å. Se2 has 2 Se at 2.40 and 2.50 Å (93° apart) and 1 Tl at 3.42 Å. Se3 has 1 Nb at 2.57 Å, 3 Se (1 at 2.80, 1 at 3.03 and 1 at 3.09 Å) and 3 Tl (1 at 3.10, 1 at 3.48 and 1 at 3.70 Å). Se4 has 1 Cu at 2.38 Å, 1 Nb at 2.46 Å (Cu–Se–Nb 77°) and 3 Tl (1 at 3.16, 1 at 3.64 and 1 at 3.67 Å). Se5 has 1 Se at 2.40 Å, 1 Cu at 2.44 Å, 1 Nb at 2.62 Å and 2 Tl at 3.76 and 3.84 Å. Se6, Se10 and Se11 have 1 Se at 2.37 to 2.42 Å, 1 Nb at 2.57 to 2.60 Å (Se–Se–Nb 62 to 64°) and 2 Tl at 3.24 to 3.65 Å. Se7 has 2 Se at 2.42 and 3.03 Å and 2 Nb at 2.67 and 2.74 Å. Se8 has 1 Se at 2.37 Å, 2 Nb at 2.59 and 2.86 Å and 2 Tl at 3.48 and 3.76 Å. Se9 has 1 Cu at 2.39 Å, 1 Nb at 2.45 Å (Cu–Se–Nb 74°) and 4 Tl at 3.23 to 3.80 Å. Se12 has 1 Se at 2.38 Å and 2 Nb at 2.60 and 2.92 Å. The shortest Nb–Nb distance is 3.68 Å and Tl–Nb 3.97 Å.", "DFT ends in this structure both from the starting structure and from a learned potential's guess.", "Formation energy: −0.544 eV per atom, from hcp Tl (space group P6_3/mmc), fcc Cu (space group Fm-3m), bcc Nb (space group Im-3m) and trigonal Se (space group P3_121).", "Magnetism: no moments survive from a start with parallel spins.", "Band gap (r²SCAN): 1.22 eV, direct, at Γ. The valence bands are as high at a point near k = (0, 0.22, 0), to within 0.01 eV. Spin–orbit coupling, which is left out, may narrow this gap. In our tests on 202 insulators with thallium, pooled over methods from PBE and r²SCAN to hybrids and G₀W₀, it took 0.15 eV off the gap in the median, and up to 1.0. Here k is in the reciprocal axes of the conventional cell."]}, "run_times": {"this_calculation": ["The learned potential PET-MAD, first guess at the structure, which DFT may not use (72 atoms): 20 s on 4 vCPUs (Intel Xeon).", "VASP, r²SCAN single point, 2 runs (72 atoms, 4 k-points, spin-polarised, light settings): 40 to 41 min each on 16 vCPUs.", "The learned potential PET-OMat, finite-difference Hessian to precondition DFT's relaxation, 3 runs (72 atoms): 21 to 25 s each on 4 vCPUs (Intel Xeon), summing to 69 s.", "VASP, r²SCAN relaxation, 2 runs (72 atoms): 2.5 h (4 k-points, 8 steps) and 2.7 h (12 k-points, 5 steps) on 32 vCPUs (Intel Xeon).", "VASP, r²SCAN relaxation (72 atoms, 2 k-points, 5 steps): 93 min on 16 vCPUs (AMD EPYC).", "VASP, r²SCAN single point with band energies (72 atoms, 6 k-points, bands at 111 k-points): 4.9 h on 32 vCPUs (Intel Xeon).", "Together these used 369 vCPU-hours."]}}